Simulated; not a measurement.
{"material": "amorphous La₅₉Hf₃₁Pb₅Te₅ oxide", "nominal_atomic_percent": {"Hf": 11.68, "La": 22.22, "O": 62.34, "Pb": 1.88, "Te": 1.88}, "how_its_cells_were_made": "The learned potential PET-MAD-S 1.6 cooled 6 melts of about 99 atoms (starting temperature 4200 to 4500 K) at 93 to 290 K/ps, with its pressure corrected to DFT's, to 45% of their starting temperature, and then to 300 K in a few ps. VASP, in r²SCAN+rVV10 without spin, then relaxed each glass's atoms and volume at 0 K. Springs kept the hot anions from pairing. So fast a quench leaves more disorder than a real glass has, and the composition may really crystallise or unmix.", "cell": "Number 6 of 6. One cell's values scatter about the glass's.", "atoms_in_the_cell": {"Hf": 12, "La": 22, "O": 61, "Pb": 2, "Te": 1}, "structure": {"method": "A learned potential's quench, last relaxed in r²SCAN+rVV10 by our DFT code.", "cubic_cell_side_angstrom": 11.613, "positions_angstrom": {"Hf": [[4.35, 9.07, 9.23], [6.41, 6.23, 10.95], [2.56, 10.75, 3.3], [4.3, 0.64, 8.21], [2.7, 5.57, 10.77], [2.29, 11.53, 11.14], [10.83, 9.8, 9.38], [0.09, 2.25, 4.17], [10.32, 6.35, 10.7], [8.26, 3.25, 0.44], [10.29, 1.55, 7.54], [7.49, 7.6, 4.73]], "La": [[8.5, 8.26, 1.48], [7.32, 10.83, 7.65], [8.02, 7.51, 8.22], [1.0, 8.45, 0.76], [2.52, 2.45, 2.03], [11.08, 0.05, 1.6], [0.19, 3.15, 10.82], [1.43, 11.17, 7.14], [4.16, 8.8, 5.65], [4.91, 2.83, 11.08], [8.97, 10.67, 4.43], [2.42, 5.38, 4.56], [5.89, 11.25, 2.46], [1.09, 6.96, 8.11], [10.12, 4.9, 6.71], [6.18, 5.07, 2.88], [4.56, 5.81, 7.93], [1.91, 3.22, 7.36], [10.38, 5.11, 2.6], [0.41, 8.38, 4.51], [4.5, 2.37, 5.02], [8.28, 2.42, 4.62]], "O": [[6.26, 6.96, 1.27], [1.0, 1.35, 0.28], [0.62, 5.53, 10.75], [6.78, 5.72, 8.94], [3.79, 0.95, 0.3], [8.89, 9.63, 9.15], [1.88, 10.63, 1.4], [5.49, 10.9, 9.27], [5.59, 8.06, 10.52], [5.66, 6.94, 4.67], [4.4, 9.9, 3.61], [10.55, 9.59, 2.91], [4.06, 4.07, 3.01], [10.53, 7.08, 1.02], [11.41, 8.0, 10.18], [0.09, 10.45, 11.11], [6.65, 4.41, 0.37], [11.0, 0.11, 8.67], [8.32, 3.59, 2.37], [0.16, 9.19, 7.68], [9.01, 0.31, 6.51], [0.21, 3.2, 2.31], [6.41, 3.63, 4.7], [7.46, 9.19, 3.36], [3.57, 10.19, 7.61], [2.62, 3.75, 11.58], [9.47, 1.46, 0.09], [2.44, 4.93, 8.82], [3.13, 7.38, 9.18], [10.32, 3.71, 4.62], [3.77, 4.33, 6.3], [1.93, 10.18, 5.13], [5.48, 8.15, 7.69], [2.89, 6.99, 0.58], [6.84, 1.41, 0.74], [3.08, 9.68, 10.73], [8.21, 10.71, 0.89], [3.15, 1.21, 6.63], [10.07, 1.02, 3.62], [8.85, 2.95, 7.06], [7.51, 2.41, 10.1], [1.94, 8.66, 3.0], [8.5, 6.52, 6.15], [0.36, 6.26, 3.79], [11.28, 3.06, 8.54], [2.39, 0.57, 9.22], [3.9, 0.83, 3.22], [8.35, 6.97, 10.86], [10.1, 6.25, 8.66], [2.5, 7.31, 6.02], [7.81, 9.16, 6.09], [9.8, 4.42, 11.56], [0.77, 5.17, 6.56], [4.47, 2.48, 8.94], [0.1, 1.54, 6.2], [4.67, 5.24, 10.43], [1.13, 0.69, 3.29], [7.11, 0.46, 4.05], [8.41, 6.57, 3.24], [1.9, 3.07, 4.63], [5.94, 1.03, 7.03]], "Pb": [[6.8, 3.19, 8.05], [4.49, 8.45, 0.98]], "Te": [[7.94, 0.42, 11.13]]}}, "density": {"method": "The volume that VASP's r²SCAN+rVV10 gave after the learned potential's quench.", "known_error": "It was 4% from the measured density (root mean square) in 45 oxide glasses and dense films.", "g_per_cm3": 7.12}, "thermal_conductivity": {"method": "Calculated by the harmonic theory of Allen and Feldman, in r²SCAN+rVV10 without spin, by our plane-wave PAW DFT code. That relaxed the cell's atoms again at its volume, to 0.003 eV/Å, and found its force constants by perturbation theory, at 500 eV and Γ. They were interpolated to 4×4×4 wavevectors, with the long-ranged forces of the Born charges. A mode's diffusivity sums its couplings to the others by the heat flux, and we gave that sum's delta function a Gaussian's standard deviation of 0.88 meV, which is four spacings of the lower half of the modes. The modes have Bose–Einstein statistics, and the structure is frozen at every temperature. Anharmonicity, the long free paths of sound waves, any electrons' heat and a film's interfaces are left out.", "known_error": "It usually reads low, and it failed its check on films. For about 55 bulk oxide glasses at room temperature, it gave a median 0.8 of the measured value, and 0.65 to 1.1 for eight in ten. About a quarter of those were measured as diffusivities, which we multiplied by our own heat capacities. For 19 oxide and nitride films the median was 0.8 too, but that range was 0.5 to 1.6, and it predicted the changes between one laboratory's films no better than assuming none. In–Zn and In–Ga–Zn oxides read 0.45 to 0.75, and no oxide of Hf or Zr could be checked. Other temperatures are nearly unchecked, and the cold values can be much lower still, as Si₃N₄'s was at 100 K.", "at_300_k_w_per_m_k": 0.7, "along_x_y_and_z_at_300_k_w_per_m_k": [0.703, 0.751, 0.645], "by_temperature_w_per_m_k": {"100 K": 0.389, "150 K": 0.514, "200 K": 0.601, "250 K": 0.659, "300 K": 0.7, "400 K": 0.748, "500 K": 0.773, "600 K": 0.788}}, "dielectric_response": {"method": "Perturbation theory in r²SCAN+rVV10 by our DFT code, on a shifted 2×2×2 mesh, with the ions' part from the harmonic modes at Γ. One soft mode can dominate that part in a cell.", "known_error": "These weren't themselves checked against measurements. In 356 oxide cells both constants were a median 2% above those of a method in VASP, whose static constant erred by about 25% against measured oxides. That one was 1.6 to 1.8 times too high for five of nine films with much La or Zr, and only 0.4 to 0.6 of the four highest measured constants, those of Nb₂O₅, SrTa₂O₆, LaLuO₃ and a bismuth borate.", "electronic_dielectric_constant": 4.25, "static_dielectric_constant": 22.7, "mean_born_charges_e": {"Hf": 4.83, "La": 4.11, "O": -2.59, "Pb": 2.96, "Te": 3.66}}, "notes_on_the_results": {"remarks": ["1 of the 6 melts showed Bragg peaks at first, and ended amorphous only when cooled again, faster."]}, "run_times": ["r²SCAN+rVV10 relaxation, perturbation theory with a field and Allen–Feldman sums in our DFT code (98 atoms): 958 s on 16 vCPUs (AMD EPYC)."]}